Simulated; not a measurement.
{"formula": "Na3CeTi2Se6", "space_group": "C2/m", "property": "relaxed structure and formation energy", "method": {"name": "r²SCAN", "program": "dft", "known_error": "On compounds other than oxides and halides in our tests, it missed measured formation enthalpies by 0.06 eV per atom and volumes by 1.6% on average. Its competing phases and elements may have used any of our builds. Put on one zero, their energies agreed within 0.13 meV per atom in nine of ten, but about one magnetic run in fifty ended in another state."}, "notes": ["A learned potential took the relaxation's first steps, and DFT finished it. No distortion of lower symmetry was looked for, except any that an order of spins or orbitals brings, so the crystal may be unstable against one.", "The hull is built from a list of measured and predicted phases of these elements, in the same method. Most of those were relaxed by a learned potential and then loosely by DFT, which in a few left the potential's cell as it was.", "In our tests the cohesive energies of 22 transition metals missed by 0.4 eV per atom on average, and a compound carries its elements' errors in proportion.", "A label such as Na1 counts that element's sites, in the structure's order.", "The formation energy is relative to bcc Na, fcc Ce, ω-Ti (lower in r²SCAN than its usual form) and trigonal Se.", "Our list of phases has no other structure of this formula, so none was compared.", "r²SCAN leaves the 4f electron of trivalent Ce at the Fermi level, which can make an insulator a metal. A partly filled 4f shell has several states in r²SCAN, and a calculation can end in one that is up to 0.1 eV per atom above the lowest.", "Without a U, r²SCAN can turn an insulating sulfide or selenide with moments into a metal, as r²SCAN did GaV₄S₈ in our tests, though most such metals had no gap in HSE06 either.", "r²SCAN can give a metal moments that are too large, or that the real one lacks, and can choose the wrong order.", "The moment on Ce is the spin alone, without the orbital moment, which opposes the spin and is usually larger."], "caution": "Some of these results are doubtful; see the notes after them.", "values": {"formation_energy_eV_per_atom": -1.553, "energy_above_hull_meV_per_atom": 38, "cohesive_energy_eV_per_atom": 4.2, "band_gap_eV": 0.0, "states_at_fermi_level_per_eV_per_atom": 0.27, "unenhanced_sommerfeld_coefficient_mJ_per_K2_per_mol_of_atoms": 0.64, "density_g_per_cm3": 4.54, "volume_Å3_per_atom": 23.73, "magnetic_order": "ferromagnetic", "kind_of_order_is_decided_in_this_method": false, "net_moment_μB_per_formula_unit": 3.0, "dimensions_of_bonding": 3, "is_polar": false, "nearest_neighbours_Å": {"Ti–Se": 2.63, "Na–Se": 2.86, "Ce–Se": 2.91}, "neighbours": {"Na1": "6 Se (2 at 2.86 and 4 at 3.05 Å) [NaSe₆ octahedron, angles 79 to 101°]", "Na2": "6 Se (2 at 2.91, 2 at 3.04 and 2 at 3.12 Å) [NaSe₆ octahedron, angles 79 to 102°]", "Ce": "6 Se (2 at 2.91 and 4 at 2.94 Å) [CeSe₆ octahedron, angles 84 to 96°]", "Ti": "6 Se (2 at 2.63 and 4 at 2.70 Å) [TiSe₆ octahedron, angles 83 to 96°]", "Se1": "2 Ti at 2.70 Å, 3 Na (1 at 2.86 and 2 at 3.04 Å) and 1 Ce at 2.91 Å", "Se2": "2 Ti at 2.63 and 2.70 Å, 3 Na (1 at 2.91, 1 at 3.05 and 1 at 3.12 Å) and 1 Ce at 2.94 Å"}, "shortest_distances_of_other_pairs_Å": {"Na–Na": 3.81, "Ti–Ti": 3.96, "Ce–Ti": 3.96}, "lowest_mixture_of_other_formulas": [{"formula": "NaTiSe2", "space_group": "R-3m", "share_of_atoms": 0.667, "formation_energy_eV_per_atom": -1.397, "structure_is_by_analogy": true}, {"formula": "NaCeSe2", "space_group": "R-3m", "share_of_atoms": 0.333, "formation_energy_eV_per_atom": -1.978, "structure_is_from": "the Materials Project"}], "energy_above_that_mixture_meV_per_atom": 38}, "structure": {"cell": {"a": 6.898, "b": 11.963, "c": 7.266, "beta": 108.25}, "sites": [["Na", "2a", 0, 0, 0], ["Na", "4g", 0, 0.3407, 0], ["Ce", "2d", 0, 0.5, 0.5], ["Ti", "4h", 0, 0.169, 0.5], ["Se", "4i", 0.2118, 0, 0.7185], ["Se", "8j", 0.2381, 0.1794, 0.2791]], "relaxed_in": "r²SCAN", "before_relaxation": {"source": "a calculated one from the Alexandria database", "space_group": "C2/m", "cell": {"a": 6.778, "b": 11.817, "c": 7.4, "beta": 108.11}, "sites": [["Na", "2a", 0, 0, 0], ["Na", "4g", 0, 0.3404, 0], ["Ce", "2d", 0, 0.5, 0.5], ["Ti", "4h", 0, 0.1704, 0.5], ["Se", "4i", 0.214, 0, 0.7174], ["Se", "8j", 0.2465, 0.179, 0.2794]]}}, "notes_on_the_results": {"notes": ["The states at the Fermi level are averaged over about 0.1 eV. Its bands overlap so little that this average may be what gives it most of them, so they and the Sommerfeld coefficient are only rough.", "Through its 6 Se, each Na shares edges with 6 Na, 2 Ce and 4 Ti, and corners with 2 Ce and 4 Ti. Through its 6 Se, Ce shares edges with 6 Na and 6 Ti, and corners with 6 Na. Through its 6 Se, Ti shares edges with 6 Na, 3 Ce and 3 Ti, and corners with 6 Na.", "The magnetic order is undecided, since an order that lay near or below parallel spins in rougher runs has no final run on this structure.", "Any gap is under 0.05 eV, as the valence and conduction bands touch or nearly do. They are at most 0.01 eV apart."]}, "run_times": {"relaxation_and_ground_state": ["The learned potential PET-MAD, first guess at the structure, which DFT may not use (12 atoms): 10 s on 4 vCPUs (AMD EPYC).", "r²SCAN single point (12 atoms, 36 k-points, spin-polarised): 19 s on 4 vCPUs (Intel Xeon).", "r²SCAN single point, 25 runs: from 6 s (12 atoms, 180 k-points, light settings) to 7.8 min (48 atoms, 96 k-points, spin-polarised) on 16 vCPUs, summing to 43 min.", "r²SCAN relaxation, 7 runs (spin-polarised): from 51 s (12 atoms, 180 k-points, 5 steps) to 23 min (48 atoms, 48 k-points, 13 steps) on 16 vCPUs (Intel Xeon), summing to 47 min.", "r²SCAN single point, 8 runs (spin-polarised, light settings): from 76 s (24 atoms, 96 k-points) to 9.2 min (12 atoms, 180 k-points) on 16 vCPUs, summing to 33 min.", "r²SCAN relaxation, 2 runs (spin-polarised): 12 min (24 atoms, 90 k-points, 8 steps) and 14 min (12 atoms, 80 k-points, 6 steps) on 16 vCPUs (Intel Xeon).", "r²SCAN relaxation, with its SCF unconverged (12 atoms, 80 k-points, spin-polarised, 1 step): 6.5 min on 16 vCPUs (Intel Xeon).", "r²SCAN single point with band energies, 5 runs (12 atoms, 336 k-points, spin-polarised): from 61 s (bands at 34 k-points) to 2.9 min (bands at 479 k-points) on 16 vCPUs, summing to 9.8 min.", "Together these used 44 vCPU-hours."]}}